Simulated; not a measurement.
{"formula": "SrNb6O16", "space_group": "Amm2", "property": "effective masses", "method": {"name": "r²SCAN without spin–orbit coupling or phonons, as the bare bands' conductivity masses, averaged over each edge's carriers at 300 K", "program": "The DFT code and BoltzTraP2 26.3.1", "known_error": "In our tests against HSE06 with spin–orbit coupling, r²SCAN's mean masses were 8% off for the electrons of 12 semiconductors and 13% off for the holes of nine, which were mostly too light."}, "notes": ["A carrier's mass is the harmonic mean over directions.", "The distance to the next band is the least at one k-point, among the states within 0.1 eV of the edge.", "Coordinates of k are in the reciprocal axes of the conventional cell.", "The remaining notes are on the crystal's structure and ground state.", "The gap in r²SCAN is typically 20 to 30% too narrow, by our tests."], "structure": {"cell": {"a": 3.862, "b": 10.361, "c": 14.839}, "sites": [["Sr", "2a", 0, 0, -0.0005], ["Nb", "2b", 0.5, 0, 0.1914], ["Nb", "2b", 0.5, 0, 0.4051], ["Nb", "4e", 0.5, 0.1817, 0.8368], ["Nb", "4e", 0.5, 0.1868, 0.5837], ["O", "2a", 0, 0, 0.1747], ["O", "2a", 0, 0, 0.396], ["O", "2b", 0.5, 0, 0.5417], ["O", "2b", 0.5, 0, 0.8864], ["O", "4d", 0, 0.1716, 0.86], ["O", "4d", 0, 0.186, 0.5861], ["O", "4e", 0.5, 0.1242, 0.2879], ["O", "4e", 0.5, 0.1277, 0.0844], ["O", "4e", 0.5, 0.1483, 0.7145], ["O", "4e", 0.5, 0.1926, 0.4451]], "relaxed_in": "r²SCAN", "starting_structure": "a calculated one from the Materials Project"}, "values": {"electron_mass_mₑ": 0.79, "electron_masses_by_direction_mₑ": {"along a": 0.33, "along b": 2.4, "along c": 2.8}, "electron_density_of_states_mass_mₑ": 1.1, "effective_density_of_conduction_states_at_300_K_per_cm3": 2.9e+19, "conduction_bottom_at": "zone-boundary point k = (0, 0, 1)", "distance_to_the_next_conduction_band_eV": 0.12, "hole_mass_mₑ": 2.9, "hole_masses_by_direction_mₑ": {"along a": 1.3, "along c": 7.6, "along b": 8.5}, "hole_density_of_states_mass_mₑ": 4.8, "effective_density_of_valence_states_at_300_K_per_cm3": 2.7e+20, "valence_top_at": "near k = (0.5, 0.67, 0)", "distance_to_the_next_valence_band_eV": 0.09}, "ground_state": {"method": "r²SCAN", "program": "dft", "energy_above_hull_meV_per_atom": 19, "magnetic_order": "none"}, "run_times": {"this_property": ["r²SCAN single point with band energies, 6 runs (23 atoms, 40 k-points): from 9 s (bands at 36 k-points) to 74 s (bands at 320 k-points) on 16 vCPUs, summing to 4.6 min.", "r²SCAN single point with band energies (23 atoms, 40 k-points, bands at 1 k-point): 12 s on 4 vCPUs (AMD EPYC).", "BoltzTraP2, band interpolation and Boltzmann transport (23 atoms, 8 bands, 665 irreducible k-points): 15 s on 4 vCPUs (AMD EPYC).", "Together these used 76 vCPU-minutes."]}}